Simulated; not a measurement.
{"formula": "Pd5PtCu6", "space_group": "Cmmm", "property": "optical response and colour of a metal", "method": {"name": "r²SCAN", "program": "dft", "known_error": "In our tests on 21 metals, its reflectance near 633 nm missed the measured one by 4 percentage points in the median, but by 19 to 28 in copper, TiN and AuAl₂, and in an earlier test by 38 in VN."}, "notes": ["The spectrum is that of independent particles, without local fields or spin–orbit coupling. The free electrons' damping isn't calculated, but taken as 0.1 eV. The transitions between bands are smeared by 0.1 eV, and their lifetimes, which would smooth peaks and dips, are left out.", "A reflectance is a flat surface's at normal incidence, and the colour is that of its mirror reflection in daylight. They and ε are means over polarisations. The film is free-standing and has that mean ε, and the sunlight is AM1.5G. The sphere is far smaller than the wavelength, and a value for a range is a mean over photon energy.", "r²SCAN puts the filled d bands of Cu too high, so any transitions from them begin too low, in a true metal by some tenths of an eV.", "The lowest plasmon is taken as the first energy at which ε₁ rises through zero with an ε₂ under 2, or under 5 if that zero is sharp."], "structure": {"cell": {"a": 4.223, "b": 12.669, "c": 5.945}, "sites": [["Pd", "2a", 0, 0, 0], ["Pd", "4i", 0, 0.3324, 0], ["Pd", "4j", 0, 0.333, 0.5], ["Pt", "2d", 0, 0, 0.5], ["Cu", "4l", 0, 0.5, 0.2499], ["Cu", "8n", 0, 0.1663, 0.2503]], "relaxed_in": "r²SCAN", "starting_structure": "a calculated one from the Alexandria database"}, "values": {"unscreened_plasma_energy_of_free_electrons_eV": 5.48, "polarisation_of_plasmon_and_onset": "none, as they are those of the mean ε", "lowest_plasmon_eV": null, "interband_onset_eV": null, "reflectance_percent": {"450 nm": 57, "550 nm": 61, "633 nm": 63, "650 nm": 63}, "permittivity_at_633_nm": {"ε1": -8.5, "ε2": 20}, "interband_ε2": {"0.5 eV": 34, "0.75 eV": 31, "1 eV": 22, "1.25 eV": 22, "1.5 eV": 23, "2 eV": 19, "3 eV": 9.8, "5 eV": 5.5}, "plasmonic_quality_−ε1/ε2_at_633_nm": 0.42, "colour_CIELAB": {"L*": 82, "a*": 0, "b*": 4, "C*": 4}, "sunlight_absorbed_by_an_opaque_piece_percent": 35, "daylight_through_a_10_nm_film_percent": 25, "width_of_hyperbolic_range_eV": 0.0, "absorption_of_a_small_sphere_in_water_um2_per_um3": {"400 to 700 nm": 19, "700 to 1350 nm": 5.5}, "mean_interband_ε2_from_800_to_2500_nm": 25}, "ground_state": {"method": "r²SCAN", "program": "dft", "energy_above_hull_meV_per_atom": 5, "magnetic_order": "none"}, "notes_on_the_results": {"notes": ["The free electrons' plasma energy is 5.48 eV (5.4 along a, 5.5 along b and 5.5 along c). The mean ε₁ first rises through zero at 7.24 eV, but with an ε₂ of 2.6 that is too damped to count as a plasmon. With such a loss a zero counts only if its width is under a fifth of its energy, and this one's width is 3.63 eV. The mean ε has no plasmon up to 24 eV.", "The mean ε₂ of the transitions between bands is already over 1 at 0.3 eV, the lowest energy that is looked at, so no onset is given.", "The absorption of a small sphere of it in water has no strong, clear peak between 0.5 and 5 eV, but rises to 72 μm² per μm³ by 5 eV. The sphere's plasmon needs ε₁ near −3.5 and a small ε₂."]}, "run_times": {"this_property": ["r²SCAN single point with independent-particle optics (12 atoms, 420 k-points, 210-point k-mesh for the optics, 194 bands, k·p interpolation between the k-points): 4.4 min on 4 vCPUs (AMD EPYC)."]}}